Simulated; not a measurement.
{"formula": "ZnS", "space_group": "P6_3mc", "property": "the gap and the moments in a hybrid functional", "method": {"name": "a hybrid functional, starting from the crystal as relaxed in r²SCAN", "program": "dft", "settings": {"hybrid": "PBE0"}, "run_in": "PBE0", "as_run": ["The DFT code calculated the crystal as relaxed in r²SCAN, with no atom moved, in PBE0, which has 25% exact exchange at every range, with the rest of exchange and correlation from PBE."], "in_general": "Bands and any moments are made self-consistent in the hybrid from the ground state's magnetic order, with atoms held and without spin–orbit coupling. The less a crystal screens, the more exact exchange it needs. In our tests against 125 nonmagnetic solids' measured gaps, HSE06 was mostly nearer where PBE0 gave under 5 eV, which averaged 0.5 too wide. PBE0 was nearer above. Beyond 6.5 eV both fell short. The DFT code gives the levels and the moments, and our own scripts find the band edges among them."}, "notes": ["The DFT code calculated the crystal as relaxed in r²SCAN, with no atom moved, in PBE0, which has 25% exact exchange at every range, with the rest of exchange and correlation from PBE."], "structure": {"cell": {"a": 3.806, "c": 6.245}, "sites": [["Zn", "2b", "1/3", "2/3", 0], ["S", "2b", "1/3", "2/3", 0.3743]], "relaxed_in": "r²SCAN", "starting_structure": "a measured one from the Crystallography Open Database"}, "values": {"band_gap_by_PBE0_in_eV": 4.11}, "notes_on_the_results": {"notes": ["Band gap (PBE0): 4.11 eV, direct, at Γ. r²SCAN's own gap is 2.78 eV, and direct."]}, "run_times": {"this_calculation": ["PBE0 single point (4 atoms, 144 k-points): 8 s on 16 vCPUs (Intel Xeon)."]}}